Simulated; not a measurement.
{"formula": "VNi14Zn", "space_group": "P4/mmm", "property": "plasma frequency and Fermi velocity", "method": {"name": "r²SCAN", "program": "The DFT code and BoltzTraP2 26.3.1", "known_error": "In our tests on 28 metals, its plasma frequencies missed the measured ones by 13% in the median and were mostly too high, most of all in the magnets Fe and FeSn, at 1.7 and 2.6 times the measured."}, "notes": ["BoltzTraP2 interpolated the bands from 5110 irreducible k-points. The sums over the Fermi surface are at 300 K, without spin–orbit coupling. The plasma frequency is Drude's, unscreened. All electrons are taken to have one mean free path λ, which isn't calculated. Correlations that make electrons heavier are left out.", "These are the figures of the magnetic order that is given, and can change much with that order.", "The remaining notes are on the crystal's structure and ground state.", "r²SCAN can give a metal moments that are too large, or that the real one lacks, and can choose the wrong order."], "structure": {"cell": {"a": 4.958, "c": 6.99}, "sites": [["V", "1a", 0, 0, 0], ["Ni", "1b", 0, 0, 0.5], ["Ni", "1d", 0.5, 0.5, 0.5], ["Ni", "2e", 0, 0.5, 0.5], ["Ni", "2f", 0, 0.5, 0], ["Ni", "8r", 0.2483, 0.2483, 0.253], ["Zn", "1c", 0.5, 0.5, 0]], "relaxed_in": "r²SCAN", "starting_structure": "a calculated one from the Alexandria database"}, "values": {"plasma_frequency_eV": 3.48, "rms_fermi_velocity_1e5_m_per_s": 2.26, "resistivity_times_mean_free_path_1e-16_ohm_m2": 12.1, "lowest_plasma_frequency_eV": 2.93, "highest_plasma_frequency_eV": 3.72, "resistivity_times_mean_free_path_along_best_axis_1e-16_ohm_m2": 11.5, "resistivity_times_mean_free_path_along_worst_axis_1e-16_ohm_m2": 13.4, "spin_polarisation_of_current_percent": 31}, "ground_state": {"method": "r²SCAN", "program": "dft", "energy_above_hull_meV_per_atom": 37, "magnetic_order": "ferrimagnetic"}, "notes_on_the_results": {"notes": ["The plasma frequency is 3.72 eV in the ab plane and 2.93 along c, with a root mean square of 3.48.", "The resistivity times λ is 11.5 × 10⁻¹⁶ Ω m² in the ab plane and 13.4 along c, with a harmonic mean of 12.1.", "The mean plasma frequency is 2.81 eV for the majority spin and 2.05 eV for the minority spin, which add in squares. In these sums the two spins have 0.14 and 0.83 states per eV and atom, with root-mean-square velocities of 4.79 and 1.44 × 10⁵ m/s. With one relaxation time, the current's spin polarisation is 31%, in favour of the majority spin."]}, "run_times": {"this_property": ["r²SCAN single point with band energies, 43 runs (16 atoms, 1,200 k-points, spin-polarised): from 36 s (bands at 126 k-points) to 4.3 min (bands at 269 k-points) on 16 vCPUs, summing to 57 min.", "BoltzTraP2, band interpolation and Boltzmann transport, 5 runs (16 atoms, 25 bands): from 6 s (60 irreducible k-points) to 34 s (1,869 irreducible k-points) on 4 vCPUs (AMD EPYC), summing to 63 s.", "BoltzTraP2, band interpolation and Boltzmann transport (16 atoms, 25 bands, 5,110 irreducible k-points): 2.4 min on 32 vCPUs (AMD EPYC).", "Together these used 17 vCPU-hours."]}}